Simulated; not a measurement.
{"material": "amorphous Si₆₅Al₃₀Ca₅ oxynitride with 52% N", "family": "silicate glasses and oxynitrides", "design": {"base": "Si", "second": "Ca", "second_percent": 5, "third": "Al", "third_percent": 30, "fourth": null, "fourth_percent": 0, "nitrogen": 52}, "nominal_atomic_percent": {"Al": 12.35, "Ca": 2.06, "N": 30.59, "O": 28.24, "Si": 26.76}, "method": "The learned potential PET-MAD-S 1.6 cooled 6 melts of about 99 atoms (starting temperature 3900 to 4400 K) at 86 to 97 K/ps, with its pressure corrected to DFT's, to 45% of their starting temperature, and then to 300 K in a few ps. r²SCAN+rVV10 then relaxed each glass's atoms and volume at 0 K. Springs kept the hot anions from pairing. So fast a quench leaves more disorder than a real glass has, and the composition may really crystallise or unmix. VASP then calculated the cells in r²SCAN+rVV10 at one k-point, without spin. A cell counts as relaxed if no force is over 0.15 eV/Å. A learned potential proposes how the ions follow a strain or a field, and directions in which it slides are pinned. That can leave one cell's modulus a fifth too high. The moduli are Voigt's averages, an upper bound. Neighbours are counted within 1.32 times the cation's usual distance to its three nearest anions, and their means are over the cations. The mean bond length averages each kind of bond's median. The formation energy is from the elements' crystals and molecules, whose runs had their own cutoff and k-meshes, with no correction. The electrons' responses are plain r²SCAN's. The spectrum is of independent electrons on a finer mesh, with the empty bands raised by HSE06's shift. Tauc's line is fitted where α is 30,000 to 200,000 per cm, and no gap is given where it ends well below the cells' lowest transitions. The index is at 633 nm, from ε∞ in a finite field, with that spectrum's dispersion.", "check_against_measurements": {"summary": "Against measurements on dense films and bulk glasses of oxides and oxynitrides, this method's mean error, and its root-mean-square error in a change, were: density 1% low and 5% (45 cases); Young's modulus 18% low and 21% (29 cases); index 1% high and 3% (34 cases); dielectric constant κ 3% low and 37% (76 cases); Tauc gap 13% low and 23% (31 cases, and 1 with no value). Over amorphous materials of all sorts, they were 1% high and 2% for 50 bond lengths, and 1% high and 13% for 53 coordination numbers. No formation energy or thermal conductivity was compared.", "properties": {"density": {"bar": "met", "least_change_taken_as_resolved": "12%"}, "Young's modulus": {"bar": "missed, with an error in a change of 21% (23% among films), against a bar of 11% and 64% for predicting no change", "least_change_taken_as_resolved": "26%"}, "refractive index": {"bar": "missed, with an error in a change of 4.1% among films, against a bar of 3.5% and 19% for predicting no change", "least_change_taken_as_resolved": "7%"}, "dielectric constant κ": {"bar": "missed, with an error in a change of 37% (45% among films), against a bar of 15% and 90% for predicting no change", "least_change_taken_as_resolved": "45%"}, "Tauc gap": {"bar": "missed, with an error in a change of 23%, against a bar of 9% and 39% for predicting no change", "least_change_taken_as_resolved": "26%"}, "mean bond length": {"bar": "missed, with an error in a change of 2.7% among films, against a bar of 2% and 22% for predicting no change", "least_change_taken_as_resolved": "4%"}, "mean coordination number": {"bar": "missed, with an error in a change of 13% (15% among films), against a bar of 10% and 69% for predicting no change", "least_change_taken_as_resolved": "17%"}}}, "density_g_per_cm3": {"mean": 2.892, "standard_error": 0.026, "cells": 6}, "youngs_modulus_gpa": {"mean": 167.55, "standard_error": 4.603, "cells": 6}, "refractive_index": {"mean": 1.823, "standard_error": 0.01, "cells": 4}, "static_dielectric_constant": {"mean": 8.311, "standard_error": 0.71, "cells": 4}, "tauc_gap_ev": {"mean": 4.985, "standard_error": 0.03, "cells": 4}, "mean_coordination": {"mean": 4.176, "standard_error": 0.034, "cells": 6}, "mean_bond_length_angstrom": {"mean": 1.798, "standard_error": 0.004, "cells": 6}, "formation_energy_ev_per_atom": {"mean": -2.009, "standard_error": 0.006, "cells": 6}, "reuss_lower_bound_on_youngs_modulus_gpa": 157.101, "neighbours": {"Al": {"N": {"number": 2.122, "median_distance_angstrom": 1.875}, "O": {"number": 2.081, "median_distance_angstrom": 1.804}}, "Ca": {"N": {"number": 2.25, "median_distance_angstrom": 2.627}, "O": {"number": 3.917, "median_distance_angstrom": 2.398}}, "N": {"Al": {"number": 0.863, "median_distance_angstrom": 1.875}, "Ca": {"number": 0.148, "median_distance_angstrom": 2.627}, "Si": {"number": 2.214, "median_distance_angstrom": 1.726}}, "O": {"Al": {"number": 0.917, "median_distance_angstrom": 1.804}, "Ca": {"number": 0.28, "median_distance_angstrom": 2.398}, "Si": {"number": 1.399, "median_distance_angstrom": 1.649}}, "Si": {"N": {"number": 2.535, "median_distance_angstrom": 1.726}, "O": {"number": 1.478, "median_distance_angstrom": 1.649}}}, "spectrum": {"note": "Near and below the gap it includes the defect states that so fast a quench leaves.", "photon_energy_ev": [4.0, 4.5, 5.0, 5.5, 6.0, 6.5, 7.0, 7.5, 8.0], "epsilon_2": [0.0, 0.012, 0.057, 0.164, 0.333, 0.648, 1.061, 1.535, 2.001]}, "notes_on_the_results": {"remarks": ["HSE06's highest filled and lowest empty levels at Γ, which may be a defect's, lie 4.28, 4.29, 4.16, 4.22 eV apart in the cells. It puts the six levels on each side of the gap 0.96 eV further apart, on average, than r²SCAN does.", "Tauc's line is fitted to the cells' mean r²SCAN spectrum of independent electrons, raised by that much, where α is 30,000 to 200,000 cm⁻¹. α first reaches 10,000 cm⁻¹ at 5.25 eV and 100,000 cm⁻¹ at 6.55 eV.", "The cells' own indices are 1.813, 1.852, 1.822, 1.806, and those cells' mean density is 2.886 g/cm³."]}, "run_times": ["melt and quench on the learned potential PET-MAD-S 1.6 (with VASP's single points, to correct its pressure), 6 runs (97 to 102 atoms): 4,993 to 6,360 s each on 4 vCPUs (Intel Xeon).", "r²SCAN+rVV10 relaxation in VASP, 6 runs (97 to 102 atoms): 208 to 379 s each on 16 vCPUs (AMD EPYC, Intel Xeon).", "r²SCAN response to a field in VASP, 4 runs (97 to 102 atoms): 486 to 1,050 s each on 16 vCPUs (AMD EPYC, Intel Xeon).", "r²SCAN+rVV10 force constants in VASP, 4 runs (97 to 102 atoms): 422 to 599 s each on 16 vCPUs (AMD EPYC).", "r²SCAN+rVV10 elastic constants in VASP, 6 runs (97 to 102 atoms): 570 to 903 s each on 16 vCPUs (AMD EPYC, Intel Xeon).", "HSE06 levels in VASP, 4 runs (97 to 102 atoms): 101 to 252 s each on 16 vCPUs (AMD EPYC, Intel Xeon).", "r²SCAN optical spectrum in VASP, 4 runs (97 to 102 atoms): 428 to 534 s each on 16 vCPUs (AMD EPYC, Intel Xeon)."]}